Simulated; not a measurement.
{"formula": "CuIr2S4", "space_group": "Fd-3m", "property": "phonon spectrum", "method": {"name": "harmonic phonons by finite displacements in r²SCAN", "program": "The DFT code for the forces and phonopy 4.13 for the interpolation, with our own scripts for the force constants and sums", "known_error": "In our tests on crystals that r²SCAN makes metals without moments, the entropy at 298 K was typically 2% from the measured one and at worst 13% too low (13 crystals), the highest optical frequency at Γ, without any longitudinal shift, typically 4% and at worst 14% (14), and the zone's boundary wasn't tested."}, "notes": ["The force constants are from frozen waves at 3 distinct wavevectors, on a superlattice that is at least 13 Å across.", "The electrons are smeared by 0.15 eV, which weakens any anomaly that comes from the Fermi surface.", "The sums over the modes are given whether or not the crystal survives to each temperature, and leave out anharmonicity, thermal expansion and the electrons' part.", "The k-points can move a metal's low modes far: in our tests a denser mesh raised one by half in one metal, and made a large imaginary one real in another.", "An instability that the Fermi surface causes between the calculated wavevectors could be missed, as could a weak one to a uniform strain.", "The Debye temperature is that of a Debye spectrum with the same mean frequency, and can lie far from the usual one, which rests on the sound waves.", "The dispersion's lines are in the reciprocal axes of the conventional cell, and run from Γ up to the wave that doubles the primitive cell. A point with * is interpolated, which is least sure for the lowest branches, and can make a real mode imaginary.", "The values leave out spin–orbit coupling."], "values": {"has_imaginary_modes": false, "highest_frequency_cm-1": 406, "optical_frequencies_at_gamma_cm-1": [77, 77, 77, 112, 112, 112, 124, 124, 124, 144, 144, 147, 147, 147, 165, 292, 292, 292, 294, 294, 294, 294, 294, 304, 304, 304, 321, 321, 321, 329, 329, 331, 331, 331, 348, 380, 380, 380, 406], "frequencies_at_zone_boundary_cm-1": {"L": [59, 59, 79, 87, 87, 88, 88, 104, 121, 123, 129, 129, 136, 139, 139, 141, 141, 165, 273, 273, 284, 284, 285, 303, 303, 303, 304, 304, 315, 321, 323, 328, 328, 337, 337, 345, 345, 347, 363, 363, 371, 378], "X": [63, 63, 82, 82, 105, 105, 117, 117, 119, 119, 128, 128, 136, 136, 136, 136, 147, 147, 279, 279, 289, 289, 291, 291, 300, 300, 311, 311, 315, 315, 316, 316, 327, 327, 348, 348, 350, 350, 351, 351, 379, 379]}, "dispersion_cm-1": {"(ζ, 0, 0)": {"ζ = 0": [0, 0, 0, 77, 77, 77, 112, 112, 112, 124, 124, 124, 144, 144, 147, 147, 147, 165, 292, 292, 292, 294, 294, 294, 294, 294, 304, 304, 304, 321, 321, 321, 329, 329, 331, 331, 331, 348, 380, 380, 380, 406], "ζ = 1/2*": [35, 35, 74, 91, 91, 92, 107, 107, 108, 122, 126, 126, 137, 142, 142, 142, 142, 164, 281, 281, 281, 291, 291, 293, 299, 300, 306, 316, 316, 318, 320, 322, 322, 330, 332, 337, 337, 354, 368, 368, 376, 394], "ζ = 1": [63, 63, 82, 82, 105, 105, 117, 117, 119, 119, 128, 128, 136, 136, 136, 136, 147, 147, 279, 279, 289, 289, 291, 291, 300, 300, 311, 311, 315, 315, 316, 316, 327, 327, 348, 348, 350, 350, 351, 351, 379, 379]}, "(ζ, ζ, 0)": {"ζ = 0": [0, 0, 0, 77, 77, 77, 112, 112, 112, 124, 124, 124, 144, 144, 147, 147, 147, 165, 292, 292, 292, 294, 294, 294, 294, 294, 304, 304, 304, 321, 321, 321, 329, 329, 331, 331, 331, 348, 380, 380, 380, 406], "ζ = 1/2*": [53, 64, 75, 83, 92, 100, 103, 113, 115, 118, 118, 132, 136, 137, 139, 141, 143, 163, 276, 277, 279, 289, 291, 299, 303, 303, 306, 307, 312, 316, 321, 323, 328, 332, 337, 341, 344, 357, 362, 365, 368, 384], "ζ = 1": [63, 63, 82, 82, 105, 105, 117, 117, 119, 119, 128, 128, 136, 136, 136, 136, 147, 147, 279, 279, 289, 289, 291, 291, 300, 300, 311, 311, 315, 315, 316, 316, 327, 327, 348, 348, 350, 350, 351, 351, 379, 379]}, "(ζ, ζ, ζ)": {"ζ = 0": [0, 0, 0, 77, 77, 77, 112, 112, 112, 124, 124, 124, 144, 144, 147, 147, 147, 165, 292, 292, 292, 294, 294, 294, 294, 294, 304, 304, 304, 321, 321, 321, 329, 329, 331, 331, 331, 348, 380, 380, 380, 406], "ζ = 1/4*": [35, 35, 59, 84, 84, 99, 106, 106, 108, 122, 122, 124, 140, 142, 142, 144, 144, 166, 275, 275, 288, 294, 294, 298, 298, 302, 311, 312, 312, 313, 319, 319, 329, 329, 329, 339, 339, 349, 370, 374, 374, 397], "ζ = 1/2": [59, 59, 79, 87, 87, 88, 88, 104, 121, 123, 129, 129, 136, 139, 139, 141, 141, 165, 273, 273, 284, 284, 285, 303, 303, 303, 304, 304, 315, 321, 323, 328, 328, 337, 337, 345, 345, 347, 363, 363, 371, 378]}}, "density_of_states": {"bin_width_cm-1": 25, "percent_of_modes": [0, 1, 4, 8, 12, 15, 2, 0, 0, 0, 2, 13, 18, 12, 9, 3, 0]}, "mean_frequency_cm-1": 232, "mean_frequency_by_element_cm-1": {"Cu": 132, "Ir": 131, "S": 308}, "debye_temperature_of_the_mean_frequency_K": 445, "widest_gap_cm-1": 106, "branch_groups": [{"branches": 18, "range_cm-1": [0, 166], "kinetic_energy_percent": {"Ir": 59, "Cu": 32}}, {"branches": 24, "range_cm-1": [272, 406], "kinetic_energy_percent": {"S": 93}}], "zero_point_energy_meV_per_atom": 43.2, "vibrational_free_energy_meV_per_atom": {"50 K": 43, "100 K": 40, "200 K": 26, "298 K": 2, "600 K": -111, "1000 K": -320}, "vibrational_entropy_J_per_K_mol_atoms": {"50 K": 2.4, "100 K": 8.0, "200 K": 18.9, "298 K": 27.3, "600 K": 43.6, "1000 K": 56.1}, "isochoric_heat_capacity_J_per_K_mol_atoms": {"50 K": 5.1, "100 K": 11.7, "200 K": 19.4, "298 K": 22.1, "600 K": 24.2, "1000 K": 24.7}, "isochoric_specific_heat_at_298_K_J_per_g_K": 0.269, "mean_on_site_force_constant_N_per_m": {"Cu": 72, "Ir": 246, "S": 187}, "rms_displacement_along_one_axis_at_298_K_Å": {"Cu": 0.096, "Ir": 0.069, "S": 0.073}, "rms_displacement_along_one_axis_at_0_K_Å": {"Cu": 0.047, "Ir": 0.029, "S": 0.044}}, "measured": ["The measured highest Raman-active phonon that isn't an LO mode is 403 cm⁻¹, at room temperature, by Raman spectroscopy, on a single crystal (Naseska et al., arXiv:2002.09327, 2020).", "A measured frequency includes anharmonicity, which a harmonic one leaves out, and a mode that the measurement doesn't see can lie higher.", "Measured: highest zone-centre phonon 403 cm⁻¹ (cubic spinel (metallic), single crystal, 300 K, micro-Raman)."], "structure": {"origin_choice": 2, "cell": {"a": 9.856}, "sites": [["Cu", "8a", 0.125, 0.125, 0.125], ["Ir", "16d", 0.5, 0.5, 0.5], ["S", "32e", 0.2599, 0.2599, 0.2599]], "relaxed_in": "r²SCAN", "starting_structure": "a measured one from the Crystallography Open Database"}, "ground_state": {"method": "r²SCAN", "program": "dft", "energy_above_hull_meV_per_atom": 0, "magnetic_order": "none"}, "notes_on_the_results": {"notes": ["The zone's boundary is listed only where a wave doubles the cell. The softest mode there has 71% of its kinetic energy on Ir and 19% on S, and moves the atoms mostly across the wavevector. Ir moves furthest."]}, "run_times": {"this_property": ["r²SCAN single point (14 atoms, 6×6×6 k-mesh): 10 s on 4 vCPUs (AMD EPYC).", "r²SCAN single point, 14 runs: from 16 s (14 atoms, 6×6×6 k-mesh) to 44 s (28 atoms, 108 k-points) on 16 vCPUs (AMD EPYC), summing to 7.9 min.", "phonopy, phonon spectrum and thermal properties from given force constants (14 atoms): 2 s on 4 vCPUs (AMD EPYC).", "phonopy, phonon density of states from given force constants (14 atoms): 2 s on 4 vCPUs (AMD EPYC).", "phonopy, phonon dispersion from given force constants (14 atoms): 2 s on 4 vCPUs (AMD EPYC).", "Together these used 2.1 vCPU-hours."]}}